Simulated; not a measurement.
{"formula": "Bi2WO6", "space_group": "Pca2_1", "property": "the band gap in the modified Becke–Johnson potential, a semilocal stand-in for a hybrid", "method": {"name": "the mBJ potential, starting from the crystal as relaxed in r²SCAN", "program": "VASP 6.6.1", "run_in": "mBJ", "in_general": "Tran and Blaha's potential (2009) is made for gaps. It is self-consistent on the ground state's structure and magnetic order, without spin–orbit coupling. In our tests against measured gaps, it erred by 0.2 eV without bias for 29 common s–p semiconductors, where r²SCAN was 0.55 too low. mBJ averaged 0.7 too low for wide-gap insulators, 0.4 for empty d shells and 1.3 for copper(I). Open d shells can be far off. VASP gives the potential and its levels, and our own scripts find the band edges.", "caveats": ["The authors of mBJ fitted its two parameters to the measured band gaps of 23 solids, and this crystal may have been among them."]}, "values": {"band_gap_in_mBJ_in_eV": 2.99, "excess_of_the_least_direct_gap_over_the_band_gap_in_mBJ_in_eV": 0}, "structure": {"cell": {"a": 5.48, "b": 16.569, "c": 5.5}, "sites": [["Bi", "4a", 0.0228, 0.0768, 0], ["Bi", "4a", 0.0242, 0.5768, 0.4917], ["W", "4a", -0.0042, 0.7503, 0.0297], ["O", "4a", 0.0701, 0.1422, 0.6092], ["O", "4a", 0.0755, 0.643, 0.0977], ["O", "4a", 0.2149, 0.7694, 0.7952], ["O", "4a", 0.2283, 0.2688, 0.8498], ["O", "4a", 0.2356, 1.0003, 0.2863], ["O", "4a", 0.2352, 0.5005, 0.7766]], "relaxed_in": "r²SCAN", "starting_structure": "a measured one from the Crystallography Open Database"}, "notes_on_the_results": {"notes": ["Band gap in mBJ, by VASP, on the structure that r²SCAN gave: 2.99 eV, direct, at Γ.", "The potential's strength c, which follows from the cell's mean of |∇ρ|/ρ, is 1.40. Becke and Johnson's own potential has c = 1.", "Band gap in r²SCAN itself, by our DFT code in the ground state: 2.57 eV, direct, at Γ."]}, "run_times": {"this_calculation": ["VASP, mBJ ground state and band-edge search (36 atoms, 18 k-points): 34 min on 16 vCPUs (Intel Xeon)."]}}